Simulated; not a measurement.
{"formula": "La12Co5Sb", "space_group": "Immm", "property": "relaxed structure and formation energy", "method": {"name": "r²SCAN", "program": "dft", "known_error": "On alloys and other crystals with few anions or none in our tests, it missed measured formation enthalpies by 0.05 eV per atom and volumes by 1.5% on average."}, "notes": ["A learned potential took the relaxation's first steps, and DFT finished it. No distortion of lower symmetry was looked for, except any that an order of spins or orbitals brings, so the crystal may be unstable against one.", "The values with spin–orbit coupling rest on a further run, with no atom moved. All the others leave it out.", "The hull is built from a list of measured and predicted phases of these elements, in the same method. Most of those were relaxed by a learned potential and then loosely by DFT, which in a few left the potential's cell as it was.", "In our tests the cohesive energies of 22 transition metals missed by 0.4 eV per atom on average, and a compound carries its elements' errors in proportion.", "The states at the Fermi level are averaged over about 0.1 eV.", "A label such as La1 counts that element's sites, in the structure's order.", "The formation energy is relative to double hcp La, ferromagnetic fcc Co (lower in r²SCAN than its usual form) and rhombohedral Sb.", "Our list of phases has no other structure of this formula, so none was compared.", "r²SCAN puts the magnetic metals Cr, Fe and Co too low in energy beside many of their compounds, so one that has been made can seem unstable, most of all where that element is among its competing phases. In our tests, the formation energies of CoSb, Co₂P, Zr₂Co, HfCo₂, FeGe, FeSi and Cr₃Si lay about 0.1 to 0.2 eV per atom above measured ones, but those of Pt's alloys with Cr or Fe (CrPt₃, FePt, FePt₃ and Fe₃Pt) lay about as far below."], "structure": {"cell": {"a": 9.739, "b": 10.039, "c": 10.382}, "sites": [["La", "8l", 0, 0.1848, 0.1875], ["La", "8m", 0.3159, 0, 0.3284], ["La", "8n", 0.3152, 0.1758, 0], ["Co", "2a", 0, 0, 0], ["Co", "4g", 0, 0.3584, 0], ["Co", "4j", 0.5, 0, 0.1327], ["Sb", "2c", 0.5, 0.5, 0]], "relaxed_in": "r²SCAN", "before_relaxation": {"source": "a calculated one from the Alexandria database", "space_group": "Immm", "cell": {"a": 9.74, "b": 10.056, "c": 10.398}, "sites": [["La", "8l", 0, 0.1845, 0.1913], ["La", "8m", 0.3138, 0, 0.3279], ["La", "8n", 0.3124, 0.1775, 0], ["Co", "2a", 0, 0, 0], ["Co", "4g", 0, 0.3598, 0], ["Co", "4j", 0.5, 0, 0.1317], ["Sb", "2c", 0.5, 0.5, 0]]}}, "values": {"formation_energy_eV_per_atom": -0.164, "energy_above_hull_meV_per_atom": 59, "cohesive_energy_eV_per_atom": 4.24, "band_gap_eV": 0.0, "states_at_fermi_level_per_eV_per_atom": 0.8, "unenhanced_sommerfeld_coefficient_mJ_per_K2_per_mol_of_atoms": 1.88, "density_g_per_cm3": 6.82, "volume_Å3_per_atom": 28.19, "magnetic_order": "none", "formation_energy_with_spin_orbit_eV_per_atom": -0.165, "band_gap_with_spin_orbit_eV": 0.0, "states_at_fermi_level_with_spin_orbit_per_eV_per_atom": 0.8, "dimensions_of_bonding": 3, "is_polar": false, "nearest_neighbours_Å": {"La–Co": 2.61, "La–Sb": 3.56}, "neighbours": {"La1": "2 Co at 2.61 and 2.69 Å (85° apart), 10 La at 3.64 to 3.97 Å and 1 Sb at 3.74 Å [1 more Co at 3.67 Å]", "La2": "3 Co (1 at 2.71 and 2 at 2.90 Å), 1 Sb at 3.56 Å and 10 La at 3.56 to 3.92 Å", "La3": "4 Co (2 at 2.87, 1 at 3.54 and 1 at 3.58 Å, the nearest two 57° apart), 10 La at 3.53 to 3.97 Å and 1 Sb at 3.72 Å", "Co1": "8 La (4 at 2.69 and 4 at 3.54 Å)", "Co2": "8 La (2 at 2.61, 4 at 2.90 and 2 at 3.58 Å) and 1 Co at 2.84 Å", "Co3": "6 La (2 at 2.71 and 4 at 2.87 Å) and 1 Co at 2.76 Å", "Sb": "12 La (4 at 3.56, 4 at 3.72 and 4 at 3.74 Å) [icosahedron]"}, "lowest_mixture_of_other_formulas": [{"formula": "La4Co", "space_group": "I4_1/amd", "share_of_atoms": 0.606, "formation_energy_eV_per_atom": -0.05, "structure_is_from": "Alexandria"}, {"formula": "La5CoSb2", "space_group": "Pbam", "share_of_atoms": 0.222, "formation_energy_eV_per_atom": -0.841, "structure_is_by_analogy": true}, {"formula": "LaCo3", "space_group": "R-3m", "share_of_atoms": 0.172, "formation_energy_eV_per_atom": -0.036, "structure_is_from": "Alexandria"}], "energy_above_that_mixture_meV_per_atom": 59}, "notes_on_the_results": {"notes": ["The relaxed crystal is itself among the listed phases, one from Alexandria.", "No lower state came from starting with parallel or opposed spins."]}, "run_times": {"relaxation_and_ground_state": ["The learned potential PET-OMat, first guess at the structure, which DFT may not use (18 atoms): 9 s on 4 vCPUs (AMD EPYC).", "r²SCAN single point, 3 runs (18 atoms): from 31 s (96 k-points, light settings) to 4.5 min (3×3×3 k-mesh, spin-polarised) on 4 vCPUs (AMD EPYC), summing to 5.7 min.", "r²SCAN single point, 11 runs: from 18 s (18 atoms, 192 k-points) to 5.1 min (18 atoms, 96 k-points, spin-polarised, light settings) on 16 vCPUs, summing to 24 min.", "r²SCAN relaxation (18 atoms, 96 k-points, 8 steps): 2.3 min on 16 vCPUs (AMD EPYC).", "r²SCAN single point with band energies (18 atoms, 96 k-points, bands at 107 k-points): 94 s on 16 vCPUs (Intel Xeon).", "r²SCAN single point with density of states (18 atoms, 45 k-points, 360-point k-mesh for the density of states): 19 s on 16 vCPUs (AMD EPYC).", "r²SCAN+SOC single point with density of states (18 atoms, 45 k-points, 360-point k-mesh for the density of states): 6.4 min on 16 vCPUs (AMD EPYC).", "Together these used 9.6 vCPU-hours."]}}